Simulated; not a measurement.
{"formula": "GdRh3C", "space_group": "Pm-3m", "property": "phonon spectrum", "method": {"name": "harmonic phonons by finite displacements in r²SCAN", "program": "The DFT code for the forces and phonopy 4.13 for the interpolation, with our own scripts for the force constants and sums", "known_error": "In our tests on crystals that r²SCAN makes magnetic metals, the highest optical frequency at Γ, without any longitudinal shift, was typically 4% from the measured one and at worst 19% (12 crystals), but it gave a stable ferromagnet (hcp Co) a large imaginary mode in two programs."}, "notes": ["The force constants are from frozen waves at 5 distinct wavevectors, on a superlattice that is at least 11 Å across.", "The electrons are smeared by 0.15 eV, which weakens any anomaly that comes from the Fermi surface.", "The sums over the modes are given whether or not the crystal survives to each temperature, and leave out anharmonicity, thermal expansion, the electrons' part and the spins' part.", "The k-points can move a metal's low modes far: in our tests a denser mesh raised one by half in one metal, and made a large imaginary one real in another.", "An instability that the Fermi surface causes between the calculated wavevectors could be missed, as could a weak one to a uniform strain.", "The Debye temperature is that of a Debye spectrum with the same mean frequency, and can lie far from the usual one, which rests on the sound waves.", "The dispersion's lines are in the reciprocal axes of the conventional cell, and run from Γ up to the wave that doubles the primitive cell. A point with * is interpolated, which is least sure for the lowest branches, and can make a real mode imaginary.", "The remaining notes are on the crystal's structure and ground state.", "r²SCAN can choose the wrong magnetic order in a metal."], "caution": "Some of these results are doubtful; see the notes after them.", "values": {"has_imaginary_modes": false, "highest_frequency_cm-1": 600, "optical_frequencies_at_gamma_cm-1": [103, 103, 103, 146, 146, 146, 149, 149, 149, 305, 305, 305], "frequencies_at_zone_boundary_cm-1": {"X": [77, 77, 102, 102, 112, 130, 134, 134, 138, 145, 145, 184, 288, 288, 590], "R": [78, 78, 78, 115, 115, 125, 125, 125, 156, 156, 156, 269, 600, 600, 600], "M": [82, 82, 103, 111, 113, 126, 126, 133, 144, 144, 153, 231, 252, 581, 581]}, "dispersion_cm-1": {"(ζ, 0, 0)": {"ζ = 0": [0, 0, 0, 103, 103, 103, 146, 146, 146, 149, 149, 149, 305, 305, 305], "ζ = 1/8*": [27, 27, 47, 106, 106, 125, 142, 144, 144, 149, 149, 152, 306, 306, 361], "ζ = 1/4*": [50, 50, 83, 110, 110, 131, 140, 140, 147, 148, 148, 160, 303, 303, 472], "ζ = 3/8*": [68, 68, 107, 107, 112, 118, 136, 136, 146, 146, 147, 177, 294, 294, 559], "ζ = 1/2": [77, 77, 102, 102, 112, 130, 134, 134, 138, 145, 145, 184, 288, 288, 590]}, "(ζ, ζ, 0)": {"ζ = 0": [0, 0, 0, 103, 103, 103, 146, 146, 146, 149, 149, 149, 305, 305, 305], "ζ = 1/8*": [29, 38, 67, 109, 120, 130, 141, 141, 143, 148, 150, 155, 306, 353, 370], "ζ = 1/4*": [50, 70, 106, 121, 123, 125, 129, 136, 146, 150, 150, 186, 298, 459, 484], "ζ = 3/8*": [70, 95, 97, 112, 117, 128, 129, 138, 139, 146, 152, 219, 270, 548, 558], "ζ = 1/2": [82, 82, 103, 111, 113, 126, 126, 133, 144, 144, 153, 231, 252, 581, 581]}, "(ζ, ζ, ζ)": {"ζ = 0": [0, 0, 0, 103, 103, 103, 146, 146, 146, 149, 149, 149, 305, 305, 305], "ζ = 1/8*": [38, 38, 81, 122, 122, 136, 138, 138, 141, 151, 151, 158, 354, 354, 380], "ζ = 1/4": [66, 66, 120, 120, 121, 131, 131, 132, 138, 153, 153, 210, 462, 462, 500], "ζ = 3/8*": [78, 78, 100, 117, 117, 124, 124, 126, 150, 155, 155, 254, 560, 560, 576], "ζ = 1/2": [78, 78, 78, 115, 115, 125, 125, 125, 156, 156, 156, 269, 600, 600, 600]}}, "density_of_states": {"bin_width_cm-1": 40, "percent_of_modes": [1, 9, 20, 44, 2, 3, 1, 3, 2, 2, 2, 2, 2, 2, 5]}, "mean_frequency_cm-1": 193, "mean_frequency_by_element_cm-1": {"Gd": 115, "Rh": 134, "C": 445}, "debye_temperature_of_the_mean_frequency_K": 370, "widest_gap_cm-1": 0, "zero_point_energy_meV_per_atom": 35.8, "vibrational_free_energy_meV_per_atom": {"50 K": 35, "100 K": 31, "200 K": 12, "298 K": -17, "600 K": -149, "1000 K": -383}, "vibrational_entropy_J_per_K_mol_atoms": {"50 K": 3.5, "100 K": 11.7, "200 K": 24.4, "298 K": 33.1, "600 K": 49.7, "1000 K": 62.2}, "isochoric_heat_capacity_J_per_K_mol_atoms": {"50 K": 7.8, "100 K": 15.6, "200 K": 20.8, "298 K": 22.7, "600 K": 24.3, "1000 K": 24.7}, "isochoric_specific_heat_at_298_K_J_per_g_K": 0.237, "mean_on_site_force_constant_N_per_m": {"Gd": 136, "Rh": 123, "C": 151}, "rms_displacement_along_one_axis_at_298_K_Å": {"Gd": 0.072, "Rh": 0.076, "C": 0.079}, "rms_displacement_along_one_axis_at_0_K_Å": {"Gd": 0.032, "Rh": 0.037, "C": 0.06}}, "structure": {"cell": {"a": 4.166}, "sites": [["Gd", "1a", 0, 0, 0], ["Rh", "3c", 0, 0.5, 0.5], ["C", "1b", 0.5, 0.5, 0.5]], "relaxed_in": "r²SCAN", "starting_structure": "a calculated one from the Materials Project"}, "ground_state": {"method": "r²SCAN", "program": "dft", "energy_above_hull_meV_per_atom": 7, "magnetic_order": "antiferromagnetic", "kind_of_order_is_decided_in_this_method": false}, "notes_on_the_results": {"notes": ["The zone's boundary is listed only where a wave doubles the cell. The softest mode there has 53% of its kinetic energy on Gd and 47% on Rh, and moves the atoms mostly across the wavevector. Rh moves furthest.", "The spectrum has no gap wider than 6 cm⁻¹.", "It's calculated as a metal, without LO–TO splitting, so if the real crystal has a gap, the top of each band of modes may be too low.", "The forces are those of its calculated antiferromagnetic order at 0 K.", "The remaining notes are on the crystal's structure and ground state.", "The magnetic order is undecided, since the lowest states are too close to rank with confidence."]}, "run_times": {"this_property": ["r²SCAN single point (10 atoms, 864 k-points, spin-polarised): 45 s on 4 vCPUs (Intel Xeon).", "r²SCAN single point, 11 runs (spin-polarised): from 1.8 min (10 atoms, 864 k-points) to 6.8 min (20 atoms, 432 k-points) on 16 vCPUs (Intel Xeon), summing to 44 min.", "phonopy, phonon spectrum and thermal properties from given force constants (5 atoms): 2 s on 4 vCPUs (AMD EPYC).", "phonopy, phonon density of states from given force constants (5 atoms): 2 s on 4 vCPUs (AMD EPYC).", "phonopy, phonon dispersion from given force constants (5 atoms): 2 s on 4 vCPUs (AMD EPYC).", "Together these used 12 vCPU-hours."]}}